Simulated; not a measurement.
{"formula": "BaTa2V2O11", "space_group": "R-3m", "property": "point defect", "of": {"defect": "Ba vacancy"}, "method": {"name": "HSE06 supercell at one k-point, with the atoms held where r²SCAN left them after a search in PBEsol, and corrected for its size", "program": "VASP 6.6.1, with our DFT code for the band gap and the permittivities, and pydefect 0.10.1 for the correction"}, "notes": ["Only the nearest neighbours are listed, so longer bonds may be left out.", "In such a compound of Ta and V, HSE06's gap may be too wide as well as too narrow, and the levels' depths err with it.", "The remaining notes are on the crystal's structure and ground state.", "In our tests on thirteen oxides of pentavalent V, the gap in r²SCAN was from 13% narrower than the measured one to 30% wider, and more often wider.", "With spin–orbit coupling a gap in r²SCAN is usually too narrow, so it needn't be nearer the real one than the gap without."], "caution": "Some of these results are doubtful; see the notes after them.", "structure": {"cell": {"a": 5.552, "c": 28.278}, "sites": [["Ba", "3a", 0, 0, 0], ["Ta", "6c", 0, 0, 0.1307], ["V", "6c", 0, 0, 0.3984], ["O", "6c", 0, 0, 0.3404], ["O", "9d", 0.5, 0, 0.5], ["O", "18h", 0.1614, 0.8386, 0.0832]], "relaxed_in": "r²SCAN", "starting_structure": "a calculated one, made by putting other elements into a structure from the Materials Project or the Crystallography Open Database and relaxing it with the learned potential PET-OMat"}, "values": {"host_band_gap_eV": 4.09, "stable_charges": null, "transition_levels": [{"charges": "+1/-2", "above_valence_band_eV": null, "below_conduction_band_eV": null}]}, "ground_state": {"method": "r²SCAN", "program": "our DFT code", "energy_above_hull_meV_per_atom": 0, "magnetic_order": "none"}, "notes_on_the_results": {"notes": ["By its imaginary polar vibration the perfect crystal would distort at 0 K, and these numbers are for the undistorted form.", "Charges from +2 to −2 were calculated, in a supercell of 48 atoms whose images lie 9.6 Å apart. There, at one mean-value k-point, away from Γ, VASP relaxed 26 defect structures with PBEsol, and then, with r²SCAN, the best at each charge that the defect held. A relaxation stops, often at its first step in the second functional, once it is predicted to gain under 4 meV more in the first or 8 meV in the second, and that gain is counted. One that runs out of steps may have up to 50 meV left. The size correction (after Kumagai and Oba) uses a static permittivity taken as 12 to 51 by axis. In our DFT code's perturbation theory with r²SCAN a polar vibration is imaginary, at 36i cm⁻¹, so the crystal has no static permittivity of its own, and that vibration is taken as real and very soft.", "VASP then ran HSE06 on four of the defect's structures and on the perfect cell, with the atoms held. Those are the states that were stable in r²SCAN or might become so, and the hybrid hasn't tested any other charge. The valence-band top is the perfect cell's highest level, moved by r²SCAN's step from its k-point to the true top, and the gap of 4.1 eV is HSE06's by our DFT code. These values leave out spin–orbit coupling, which narrows the ground state's gap by 0.10 eV.", "The study in r²SCAN has these doubts. The closed shell at a charge of 0 came out unstable beside a stable open one, from whose structure it wasn't started. So a lower form or spin of it may have been missed, and its energy and levels aren't settled. The hybrid ran only on its structures, so a level beside a charge of 0 isn't settled here either.", "As the Fermi level rises through the gap, the defect's charge seems to go from +1 to −2. (+1/−2) isn't settled, and came out 1.19 eV above the valence-band top and 2.90 eV below the conduction-band bottom. It takes more than one electron at once (negative U), and there the charge 0 lies 0.29 eV higher and −1 lies 0.67 eV higher.", "Counting from the valence-band top, the study from r²SCAN's energies, in the same gap, has (+1/−2) at 1.11 eV. Not all of that study's levels are settled.", "At a charge of −2, its 12 nearest O (at first 2.82 to 3.21 Å away) move about 0.1 Å outwards. At a charge of +1, with one unpaired electron and 91% of the atoms' spin on two O, one O atom nearby moves 1.6 Å, and then has 1 O at 1.34 Å, while one other O atom moves 0.9 Å away from the site.", "At a charge of +1, HSE06 leaves a force of 1.3 eV/Å, net of any in the perfect cell, on an atom, so that state might gain up to some tenths of an eV by relaxing.", "At a charge of +2 at least one starting structure didn't settle, or rearranged the whole cell, and is left out. At a charge of 0 or above, the vacancy's holes can bond the anions around it in many ways. So further starting structures brought those anions together, or moved one towards the empty site. The most promising new structures, if any, were also relaxed in r²SCAN, and count where it finds them clearly lower. A still lower one isn't ruled out."], "on_the_method": {"known_error": "This sort of defect wasn't checked systematically, but donors' levels deeper than 0.1 eV were 0.3 eV from measured ones on average, and anion vacancies' 0.5 eV."}}, "run_times": {"this_property": ["Our DFT code, r²SCAN single point (16 atoms, 32 k-points): 7 s on 4 vCPUs (Intel Xeon).", "Our DFT code, HSE06 single point with band energies (16 atoms, 25 k-points, bands at 2 k-points): 37 s on 16 vCPUs (Intel Xeon).", "Our DFT code, r²SCAN single point with band energies (16 atoms, 81 k-points, bands at 4 k-points): 8 s on 4 vCPUs (Intel Xeon).", "Our DFT code, r²SCAN DFPT Γ-point phonons, permittivity and Born charges with their ground state (16 atoms, 32 k-points, further k-points of its own for the field's response): 28 s on 16 vCPUs (AMD EPYC).", "Our DFT code, r²SCAN DFPT Γ-point phonons with their ground state (16 atoms, 196 k-points): 60 s on 16 vCPUs (AMD EPYC).", "pydefect, finite-size charge corrections, 34 runs: 2 to 6 s each on 4 vCPUs, summing to 1.9 min.", "Its runs, timed or not, include those on the perfect crystal, and the semilocal search for the defect's structures."]}}